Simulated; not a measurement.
{"formula": "Zr4FeGa", "space_group": "P4/mcc", "property": "magnetic ordering temperature, exchange couplings and magnons", "method": {"name": "r²SCAN linear response, with a classical Monte Carlo", "program": "The DFT code and UppASD 6.0.2"}, "notes": ["The spins are turned slightly, with all the electrons free to relax, and the energy is mapped on E = −Σ J e·e over pairs of unit vectors, so a positive J favours parallel spins.", "The Curie–Weiss temperature is much rougher than an ordering temperature, and can have the wrong sign where couplings compete.", "A coupling's neighbours are the number of such pairs that an atom of its first site has, on average.", "The remaining notes are on the crystal's structure and ground state.", "r²SCAN puts the magnetic metals Cr, Fe and Co too low in energy beside many of their compounds, so one that has been made can seem unstable, most of all where that element is among its competing phases.", "r²SCAN can give a metal moments that are too large, or that the real one lacks, and can choose the wrong order."], "caution": "Some of these results are doubtful; see the notes after them.", "structure": {"cell": {"a": 6.668, "c": 5.336}, "sites": [["Zr", "8m", 0.1532, 0.3335, 0], ["Fe", "2a", 0, 0, 0.25], ["Ga", "2c", 0.5, 0.5, 0.25]], "relaxed_in": "r²SCAN", "starting_structure": "a calculated one from the Alexandria database"}, "values": {"curie_temperature_K": 431, "mean_field_temperature_K": 703, "curie_weiss_temperature_K": 703, "model_keeps_the_order": true, "magnon_bandwidth_meV": 329, "mean_spins_by_hirshfeld_partitioning_μB": {"Fe": 2.02}, "chief_couplings": [{"pair": "Fe–Fe", "distance_Å": 2.67, "neighbours": 2, "J_meV": 63.1}, {"pair": "Fe–Fe", "distance_Å": 5.34, "neighbours": 2, "J_meV": 8.5}, {"pair": "Fe–Fe", "distance_Å": 6.67, "neighbours": 4, "J_meV": -8.2}, {"pair": "Fe–Fe", "distance_Å": 7.18, "neighbours": 8, "J_meV": 4.5}, {"pair": "Fe–Fe", "distance_Å": 8.54, "neighbours": 8, "J_meV": 2.1}, {"pair": "Fe–Fe", "distance_Å": 9.43, "neighbours": 4, "J_meV": 1.9}]}, "ground_state": {"method": "r²SCAN", "program": "dft", "energy_above_hull_meV_per_atom": 58, "magnetic_order": "ferromagnetic"}, "notes_on_the_results": {"notes": ["In this calculation it is a metal. The moment on Zr (0.24 μB) counts as induced, and not as a spin. Induced moments are by Hirshfeld's partitioning. The spins of Fe are given the atoms' own moments, by Hirshfeld's partitioning, since the DFT code's figure for the moment that turns with each is much smaller, or of the other sign. The magnons depend on that choice, and are rough.", "All of one atom's couplings add up to: Fe +182 meV. The model fades them out between 12 and 24 Å, and each sum is of the faded ones, though the chief couplings are given whole.", "In the model this order is stable against every small turn, so no spiral, canting or other order lies lower.", "The magnons are from linear spin-wave theory without anisotropy, and the stiffness D of ħω = Dq² is 1190 meV Å², the geometric mean of three principal values that run from 730 to 3200. That is an exchange stiffness A of 4.3 pJ/m. The stiffness is for the crystal's own net moment, which is 0.53 times the sum of the model's spins. But the long waves depend too much on distant couplings for that to be given as a value. The higher magnons would be broadened by the electrons' spin flips.", "The response is on a k-mesh of 432 points, with a smearing of 0.1 eV.", "A metal's distant couplings converge slowly. In our test on 142 metals of up to 16 atoms, by the force theorem, a k-mesh 1.5 times as fine, with the couplings faded out by 36 Å, changed the mean-field temperature by a median 1%. It changed those stiffnesses and magnon speeds that we would give as values by a median 3%, and one in ten by over 14%, and it reversed the order's stability against small turns in 9 of the metals."]}, "run_times": {"this_property": ["r²SCAN single point (12 atoms, 72 k-points, spin-polarised, light settings): 9 s on 4 vCPUs (AMD EPYC).", "r²SCAN single point with exchange couplings (12 atoms, 432 k-points, spin-polarised): 17 min on 8 vCPUs (Intel Xeon).", "UppASD, classical Heisenberg Monte Carlo temperature scan with the model's ground state and spin waves (2 spins and 484 couplings per cell, supercells of some thousands of spins): 8.6 min on 2 vCPUs (AMD EPYC).", "Together these used 2.6 vCPU-hours."]}}